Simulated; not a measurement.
{"formula": "InSnF5", "space_group": "Immm", "property": "electric field gradients and quadrupole couplings", "method": {"name": "r²SCAN", "program": "dft", "known_error": "In our tests on 74 crystals, 83 quadrupole couplings of various elements lay typically 10% from the measured ones, and within 25% four times in five, though small ones can be far off."}, "notes": ["The gradients are for atoms at rest. Vzz is the tensor's principal value of largest size. A coupling is the size of eQVzz/h, for the isotope's tabulated quadrupole moment Q (Stone, IAEA, INDC(NDS)-0833, 2021). A site's number counts its element's sites in the structure's order.", "Spin–orbit coupling is left out, which can move the gradients at and beside In and Sn. In our tests it moved some heavy elements' by next to nothing, and Bi's in Bi₂Se₃ by over half.", "The remaining notes are on the crystal's structure and ground state.", "The gap of a halide in r²SCAN is typically 25 to 35% too narrow, by our tests."], "caution": "Some of these results are doubtful; see the notes after them.", "values": {"sites": {"In": {"Vzz_1e21_V_per_m2": -4.93, "asymmetry": 0.75, "Vzz_axis": "along c (towards a neighbouring F)", "isotope": "115In", "quadrupole_coupling_size_MHz": 92.1, "highest_NQR_line_MHz": 14.6}, "Sn": {"Vzz_1e21_V_per_m2": 8.97, "asymmetry": 0.97}, "F1": {"Vzz_1e21_V_per_m2": 12.2, "asymmetry": 0.21}, "F2": {"Vzz_1e21_V_per_m2": -6.91, "asymmetry": 0.87}, "F3": {"Vzz_1e21_V_per_m2": 11.1, "asymmetry": 0.06}}}, "structure": {"cell": {"a": 4.169, "b": 6.954, "c": 8.656}, "sites": [["In", "2a", 0, 0, 0], ["Sn", "2c", 0.5, 0.5, 0], ["F", "2b", 0, 0.5, 0.5], ["F", "4g", 0, 0.3009, 0], ["F", "4i", 0, 0, 0.2371]], "relaxed_in": "r²SCAN", "starting_structure": "a calculated one from the Alexandria database"}, "ground_state": {"method": "r²SCAN", "program": "dft", "energy_above_hull_meV_per_atom": 81, "magnetic_order": "none"}, "notes_on_the_results": {"notes": ["By Löwdin's projections, In's p orbital along the axis of Vzz holds 0.33 electrons, and the two across it 0.32 each on average. These counts move charge from anions to cations, so they compare only between sites with like neighbours, and to about 0.03 electron. In our tests an imbalance of under 0.2 electron followed the gradient poorly.", "Where the asymmetry is near 1, Vzz's sign and axis say little."]}, "run_times": {"this_property": ["r²SCAN single point with electric field gradients (7 atoms, 288 k-points): 6 s on 4 vCPUs (AMD EPYC).", "r²SCAN single point (7 atoms, 288 k-points): 8 s on 4 vCPUs (AMD EPYC).", "Together these used 56 vCPU-seconds."]}}